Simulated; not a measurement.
{"formula": "CeNi5", "space_group": "P6/mmm", "property": "Bader charges", "method": {"name": "r²SCAN, with Bader's analysis of the density", "program": "our DFT code", "known_error": "In our tests on over 100 crystals, our DFT code's and VASP's mean charges of an element differed by 0.01 e in the median, and by about 0.3 e at most, in perchlorates, where our DFT code's match a calculation with all the electrons."}, "notes": ["A Bader charge is not an oxidation state: in a salt it's usually smaller, and in an alloy it also counts how the atoms share the space.", "Our own script averages the atoms' charges, and gives any maximum of the density on a bond between two like atoms of a non-metal or metalloid to those atoms.", "Electrons between the atoms, as in an electride, count as an atom's unless the density has a maximum there.", "The remaining notes are on the crystal's structure and ground state.", "r²SCAN leaves the 4f electron of trivalent Ce at the Fermi level, which can make an insulator a metal. A partly filled 4f shell has several states in r²SCAN, and a calculation can end in one that is up to 0.1 eV per atom above the lowest."], "caution": "The crystal's structure or ground state is in some doubt; see the notes after the results.", "structure": {"cell": {"a": 4.846, "c": 3.949}, "sites": [["Ce", "1a", 0, 0, 0], ["Ni", "2c", "1/3", "2/3", 0], ["Ni", "3g", 0.5, 0, 0.5]], "relaxed_in": "r²SCAN", "starting_structure": "a measured one from the Crystallography Open Database"}, "values": {"mean_charges_e": {"Ce": 1.46, "Ni": -0.29}, "mean_basin_volumes_Å3": {"Ce": 18.1, "Ni": 12.4}}, "ground_state": {"method": "r²SCAN", "program": "our DFT code", "energy_above_hull_meV_per_atom": 0, "magnetic_order": "ferrimagnetic"}, "notes_on_the_results": {"notes": ["The remaining notes are on the crystal's structure and ground state.", "DFT often gives a metal weak moments that the real one lacks, so this one's may not be real."]}, "run_times": {"this_property": ["Our DFT code, r²SCAN single point with Bader charges (6 atoms, 1,300 k-points, spin-polarised): 50 s on 4 vCPUs (AMD EPYC)."]}}